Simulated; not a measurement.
{"formula": "Y3Pt7Au2", "space_group": "R-3m", "property": "electric field gradients and quadrupole couplings", "method": {"name": "r²SCAN", "program": "dft", "known_error": "These runs use's own PAW data, which differ from the ground state's."}, "notes": ["The gradients are for atoms at rest. Vzz is the tensor's principal value of largest size. A coupling is the size of eQVzz/h, for the isotope's tabulated quadrupole moment Q (Stone, IAEA, INDC(NDS)-0833, 2021). A site's number counts its element's sites in the structure's order.", "Spin–orbit coupling is left out, which can move the gradients at and beside Pt and Au. In our tests it moved some heavy elements' by next to nothing, and Bi's in Bi₂Se₃ by over half."], "values": {"sites": {"Y1": {"Vzz_1e21_V_per_m2": 7.23, "asymmetry": 0.0}, "Y2": {"Vzz_1e21_V_per_m2": 1.18, "asymmetry": 0.0}, "Pt1": {"Vzz_1e21_V_per_m2": -16.9, "asymmetry": 0.0}, "Pt2": {"Vzz_1e21_V_per_m2": -23.2, "asymmetry": 0.3}, "Au": {"Vzz_1e21_V_per_m2": -24.2, "asymmetry": 0.0, "Vzz_axis": "along c", "isotope": "197Au", "quadrupole_coupling_size_MHz": 320, "highest_NQR_line_MHz": 160}}}, "structure": {"cell": {"a": 5.419, "c": 26.531}, "sites": [["Y", "3a", 0, 0, 0], ["Y", "6c", 0, 0, 0.1395], ["Pt", "3b", 0, 0, 0.5], ["Pt", "18h", 0.1643, 0.8357, 0.2466], ["Au", "6c", 0, 0, 0.3336]], "relaxed_in": "r²SCAN", "starting_structure": "a guess, made by putting other elements into a known structure and scaling its cell"}, "ground_state": {"method": "r²SCAN", "program": "dft", "energy_above_hull_meV_per_atom": 80, "magnetic_order": "none"}, "notes_on_the_results": {"notes": ["By Löwdin's projections in the DFT code, Au's d orbitals hold 9.64 electrons, and dxy + dx²−y² − (dxz + dyz)/2 − dz² is +0.04, with z along the axis of Vzz. These counts move charge from anions to cations, so they compare only between sites with like neighbours, and to about 0.03 electron. A positive imbalance makes Vzz more positive, but uneven p orbitals, which aren't counted, often outweigh it.", "The gradient at Pt1 and Pt2 is what is left of large parts that cancel.", "The gradient at Au is less sure than the known error says. Those of linear gold(I) were 11 to 38% too small, and those of square-planar gold(III) up to 1.9 mm/s off, most of all where the measured one is near zero.", "At Y1, Y2, Pt1 and Pt2, a coarser mesh of k-points may change the gradient by up to a quarter, or by 0.04 × 10²¹ V/m² where it is small.", "We haven't compared a gradient at Pt1 and Pt2 with measurement, so the known error doesn't cover it."]}, "run_times": {"this_property": ["r²SCAN single point with electric field gradients (12 atoms, 864 k-points): 69 s on 4 vCPUs (Intel Xeon).", "r²SCAN single point with electric field gradients on a coarser k-mesh as a check (12 atoms, 500 k-points): 52 s on 4 vCPUs (Intel Xeon).", "r²SCAN single point (12 atoms, 500 k-points): 38 s on 4 vCPUs (AMD EPYC).", "Together these used 11 vCPU-minutes."]}}